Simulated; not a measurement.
{"title": "HF breaking the last Si–O back bond of (*O)SiF₃, on bare α-quartz SiO₂(0001), closed by siloxane bridges (after 3 HF)", "sort": "cleavage of the last back bond", "process": "chemical etching, by neutral molecules or atoms in a vacuum, with no ions, light or solvent", "equation": "(*O)SiF₃ + HF(g) → *OH + SiF₄(g)", "notation": "A star marks an atom that is bound to the rest of the solid, a dot a dangling bond, and (g) one molecule or atom in the gas.", "surface": "bare α-quartz SiO₂(0001), closed by siloxane bridges. The surface had already been through (*O)₄Si + HF(g) → (*O)₃SiF + *OH. Then came (*O)₃SiF + HF(g) → (*O)₂SiF₂ + *OH. Then came (*O)₂SiF₂ + HF(g) → (*O)SiF₃ + *OH. Each earlier step gave the lowest such product that a search found, whatever its barrier.", "molecules": ["HF, hydrogen fluoride"], "series": [{"series": "A molecule breaks one of a surface atom's bonds (the proton's relay: none; the surface: bare α-quartz SiO₂(0001), closed by siloxane bridges; the site: 1; the bond: to *O (a back bond); the atom's end groups: F₃; the atom's bonds to the solid: 1; the earlier steps: 3 × HF)", "what_changes": "the etchant", "here": "HF"}, {"series": "A molecule breaks one of a surface atom's bonds (the etchant: HF; the surface: bare α-quartz SiO₂(0001), closed by siloxane bridges; the site: 1; the bond: to *O (a back bond); the atom's end groups: F₃; the atom's bonds to the solid: 1; the earlier steps: 3 × HF)", "what_changes": "the proton's relay", "here": "none"}, {"series": "A molecule breaks one of a surface atom's bonds (the etchant: HF; the proton's relay: none; the surface: bare α-quartz SiO₂(0001), closed by siloxane bridges; the site: 1; the atom's end groups at first: none; the kind of bond: one to the solid; the earlier steps' gas: HF)", "what_changes": "the number of earlier steps on that atom", "here": "3, (*O)SiF₃, bond to *O (a back bond)"}], "method": {"slab": "The slab was cut from the bulk crystal, with five planes of Si. Its lowest layers are held at the bulk's places, and their cut bonds are capped with OH. Its top was annealed with the learned potential PET-MAD-S 1.6, and r²SCAN+rVV10 then chose among several forms. For this record DFT relaxed all but the 56 held atoms of the slab's 132 (Si₃₅H₁₇O₇₇F₃), in a periodic cell of 12.88 by 12.88 Å at 120° (1.44 nm²) that is 27.5 Å high. The cell's sides and the held atoms' places were set beforehand, with our DFT code, another plane-wave PAW code.", "dft": "Plane-wave PAW DFT in VASP 6.6.1, with a cutoff of 500 eV, the Γ point alone, Gaussian smearing of 0.01 eV and a dipole correction. Each gas is one molecule in a box, at the same cutoff. The PAW datasets are VASP's F_GW_new, H_GW, O_GW_new and Si, whose projectors are applied in real space on slabs. Structures were converged on r²SCAN+rVV10's own forces, to 0.03 eV/Å unless a doubt says otherwise, by our optimiser, in which a learned potential only chooses the next point. Each energy is then a single point from a fresh start, with its total moment held at a whole number. Where a closed shell on a slab had orbitals that polarise easily, or a narrow gap, a start with opposed moments was tried too, and a triplet if that won, if the gap was narrow or, in r²SCAN+rVV10, if one atom had filled and empty levels close together. A molecule with a small gap was tried at other total moments. Other methods began from r²SCAN+rVV10's moments, and on a slab kept an open shell's total. The lowest state is given, and that search can miss a lower one. The values in HSE06-D3(BJ), rev-vdW-DF2 and RPBE are such single points on r²SCAN+rVV10's structures, and not those methods' own minima or saddles. RPBE has no dispersion term, so can put a state that dispersion binds, as it does a large adsorbed molecule, far too high. Short launches in RPBE start each run, seed its spins, and print the charges of r²SCAN+rVV10's orbitals, which they then hold still. Their energies and forces, of which VASP can warn, aren't used. HSE06's exact exchange is on VASP's coarser grid (PRECFOCK = Fast), which by an estimate puts about 1% of such cases off by 0.02 to 0.05 eV, or over 10% of a small value.", "search": "Paths were searched with the potential PET-MAD (PET-MAD-S 1.6, learned from r²SCAN without spin), with D3(BJ) added. From 1 choice of reacting atoms it relaxed 112 poses with the bonds half made, tried to climb from 16 of them to saddles, and drove the bonds from 10 other starts, and found 26 paths, repeats included. 2 of the lowest paths were then tried in DFT. The record gives one that runs downhill from the gas if there is one, and otherwise the lowest, preferring those without side reactions. Each saddle has a negative curvature in DFT, and was followed down on both sides. A lower path, or another reaction altogether, may exist. Any barrier between the gas and the path's start wasn't searched for in DFT. Beside those counts, a second search from 35 new starts, with another learned potential, offered DFT one further path. The path that is given came from it. The lowest product was also sought by a second search, from new starts.", "clusters": "A value “on a cluster” is the slab's in HSE06-D3(BJ), plus the named method's less HSE06-D3(BJ)'s on H4F4OSi2, which is cut from each structure around the reacting atoms, with H on its 3 cut bonds. A gas is its own cluster. Those runs are PySCF's, all-electron and scalar-relativistic (X2C), with density fitting and no counterpoise correction. The functionals are in x2c-TZVPPall with added diffuse functions, and the VV10 and rVV10 terms are evaluated on densities that were converged without them. CCSD(T) is on restricted Hartree–Fock orbitals in x2c-TZVPPall, with a frozen core, and without the empty natural orbitals that MP2 and HSE06 hardly fill. MP2 adds those orbitals and the step to x2c-QZVPPall with diffuse functions, without extrapolating. Whatever the cluster leaves out, such as most of a molecule's binding by dispersion, stays the hybrid's. As a test of the cut, the change from r²SCAN+rVV10 to HSE06-D3(BJ) in the barrier differs by 0.00 eV between cluster and slab, or 0% of that value. In six steps of deposition, ωB97M-V's values on a cluster lay a mean 0.07 eV (6%) from its values on the whole slab in our DFT code, mostly binding more, and 0.19 eV (25%) for one adsorption.", "zero_point_terms": "They are harmonic, from the vibrations of 8 atoms at and around the reacting bonds, with all the others held. DFT's are from central differences of 0.03 Å, which soften the turning of an X–H, so that a free H₂'s or HF's reads up to about 200i cm⁻¹. "}, "known_errors": ["Where 17 saddles from the same search were set against experiments, mostly for small molecules on silicon and metals, r²SCAN+rVV10's energy from the gas was off by 0.38 eV on average (70% of their mean size), and too low in 16. Against seven measured activation energies of eliminations from silanes, halodisilanes and germanes in the gas, r²SCAN+rVV10 with zero-point terms was off by 0.18 eV on average (8%), and missed our mark on the changes between like reactions (0.28 eV off, or about 100% of their mean size). On those molecules ωB97M-V (7%) and CCSD(T) (5%) met our marks. The highest step of one atom's removal didn't predict the measured activation energies of eight whole etches of Si and SiO₂, and missed our mark. Three of those, all by halogens or their atoms, had a stage for which no path to a stable product was found, and the other five were off by 0.8 eV on average (about 80%). These checks, and any counts of repeated searches, are from calculations in our DFT code, another code. The quickest 26 of 28 steps that were searched afresh in both codes had the same sort of outcome, though in one a search found only a part of the path. Their r²SCAN+rVV10 barriers and other energies differed by a mean 0.018 eV (under 2%), and by at most 0.05 eV but for two reaction energies (0.13 and 0.28 eV), whose searches probably found different products. The other 2 weren't compared.", "In a random 44 steps with a whole barrier, a harder search from another seed moved that by a mean 0.04 eV (3%), and lowered no highest saddle by over 0.05 eV, but in two it found only a barrier 0.3 or 0.5 eV (5 or 48%) higher. Of eight with a partial or stray path, it lowered one by 1.05 eV (75% of those barriers' mean). Of 11 with no barrier, it gave a saddle in one. ", "Energies are electronic ones, extrapolated to no smearing, with no zero-point, thermal or entropy terms and no spin–orbit coupling. They hold for this slab and coverage, and the slab's size wasn't varied for this case.", "A surface that earlier steps prepared may not be in its lowest form. "], "reacting_bonds": {"mechanism_searched": "The reacting Si atom gains F, and the O atom from which it parts gains H.", "site_and_mechanism": "directly", "bonds_to_form": ["Si64–F133", "O83–H134"], "bonds_to_break": ["F133–H134", "Si64–O83"]}, "outcome": "One saddle was found on the path.", "values": [{"quantity": "barrier", "definition": "The energy of the saddle less that of the path's start.", "eV": {"r²SCAN+rVV10": 0.95, "CCSD(T) on a cluster": 1.16, "HSE06-D3(BJ)": 1.01, "rev-vdW-DF2": 0.88, "RPBE": 0.97, "ωB97M-V on a cluster": 1.06}, "agreement": "The slab's 3 methods with dispersion span 0.13 eV, or 14% of r²SCAN+rVV10's value.", "zero_point_term_to_add_eV": {"r²SCAN+rVV10": -0.08}}, {"quantity": "saddle's energy from the gas", "definition": "The energy of the saddle less that of the reactants apart. It's negative where the saddle lies below the gas's level.", "eV": {"r²SCAN+rVV10": 0.64, "CCSD(T) on a cluster": 0.95, "HSE06-D3(BJ)": 0.8, "rev-vdW-DF2": 0.66, "RPBE": 1.07, "ωB97M-V on a cluster": 0.81}, "agreement": "The slab's 3 methods with dispersion agree on the sign, and span 0.16 eV, or 25% of r²SCAN+rVV10's value. RPBE, without dispersion, has the same sign as r²SCAN+rVV10.", "zero_point_term_to_add_eV": {"r²SCAN+rVV10": 0.0}}, {"quantity": "reverse barrier", "definition": "The energy of the saddle less that of the path's end.", "eV": {"r²SCAN+rVV10": 1.17, "CCSD(T) on a cluster": 1.38, "HSE06-D3(BJ)": 1.22, "rev-vdW-DF2": 1.14, "RPBE": 1.52, "ωB97M-V on a cluster": 1.27}, "agreement": "The slab's 3 methods with dispersion span 0.08 eV, or 7% of r²SCAN+rVV10's value.", "zero_point_term_to_add_eV": {"r²SCAN+rVV10": -0.09}}, {"quantity": "largest rise", "definition": "Each method's own largest rise from one state to a later one, between the reactants and the products, among the states that it calculated. In r²SCAN+rVV10 it's from the path's start to the saddle.", "eV": {"r²SCAN+rVV10": 0.95, "CCSD(T) on a cluster": 1.16, "HSE06-D3(BJ)": 1.01, "rev-vdW-DF2": 0.88, "RPBE": 1.07, "ωB97M-V on a cluster": 1.06}, "agreement": "The slab's 3 methods with dispersion span 0.13 eV, or 14% of r²SCAN+rVV10's value.", "zero_point_term_to_add_eV": {"r²SCAN+rVV10": -0.08}}, {"quantity": "adsorption energy", "definition": "The energy of the path's start less that of the reactants apart. It's negative where the gas binds, before it reacts. Only places near the reacting sites were searched.", "eV": {"r²SCAN+rVV10": -0.31, "CCSD(T) on a cluster": -0.2, "HSE06-D3(BJ)": -0.21, "rev-vdW-DF2": -0.23, "RPBE": 0.09, "ωB97M-V on a cluster": -0.25}, "agreement": "The slab's 3 methods with dispersion agree on the sign, and span 0.10 eV, or 32% of r²SCAN+rVV10's value. RPBE, without dispersion, has the opposite sign to r²SCAN+rVV10.", "zero_point_term_to_add_eV": {"r²SCAN+rVV10": 0.08}}, {"quantity": "reaction energy", "definition": "The energy of the products apart less that of the reactants apart. It's negative where the step releases energy. The surface after was relaxed from this path's end, and may not be in its lowest form.", "eV": {"r²SCAN+rVV10": -0.21, "CCSD(T) on a cluster": -0.13, "HSE06-D3(BJ)": -0.12, "rev-vdW-DF2": -0.25, "RPBE": -0.56, "ωB97M-V on a cluster": -0.13}, "agreement": "The slab's 3 methods with dispersion agree on the sign, and span 0.13 eV, or 62% of r²SCAN+rVV10's value. RPBE, without dispersion, has the same sign as r²SCAN+rVV10.", "zero_point_term_to_add_eV": {"r²SCAN+rVV10": 0.07}}, {"quantity": "reaction energy to the lowest product found", "definition": "The same equation's energy, to the lowest product of a separate search over sites and conformers, which a learned potential proposed and DFT relaxed. No path to that product was calculated. This case's series take this value. Its route or site: directly. In it O83 is bonded to H134 and Si90; H134 is bonded to O83.", "eV": {"r²SCAN+rVV10": -0.28, "HSE06-D3(BJ)": -0.22, "rev-vdW-DF2": -0.31, "RPBE": -0.59}, "agreement": "The slab's 3 methods with dispersion agree on the sign, and span 0.09 eV, or 32% of r²SCAN+rVV10's value. RPBE, without dispersion, has the same sign as r²SCAN+rVV10."}, {"quantity": "reaction energy before anything leaves", "definition": "The energy of the path's end less that of the reactants apart.", "eV": {"r²SCAN+rVV10": -0.53, "CCSD(T) on a cluster": -0.43, "HSE06-D3(BJ)": -0.42, "rev-vdW-DF2": -0.48, "RPBE": -0.45, "ωB97M-V on a cluster": -0.46}, "agreement": "The slab's 3 methods with dispersion agree on the sign, and span 0.11 eV, or 21% of r²SCAN+rVV10's value. RPBE, without dispersion, has the same sign as r²SCAN+rVV10.", "zero_point_term_to_add_eV": {"r²SCAN+rVV10": 0.09}}, {"quantity": "desorption energy of what leaves", "definition": "The energy of the products apart less that of the path's end. It includes the surface's relaxation afterwards, and no barrier to it was searched for.", "eV": {"r²SCAN+rVV10": 0.32, "CCSD(T) on a cluster": 0.3, "HSE06-D3(BJ)": 0.3, "rev-vdW-DF2": 0.24, "RPBE": -0.11, "ωB97M-V on a cluster": 0.32}, "agreement": "The slab's 3 methods with dispersion agree on the sign, and span 0.08 eV, or 25% of r²SCAN+rVV10's value. RPBE, without dispersion, has the opposite sign to r²SCAN+rVV10.", "zero_point_term_to_add_eV": {"r²SCAN+rVV10": -0.02}}], "rate_constants": {"about": "log₁₀ of rates in s⁻¹ over one saddle at one site, by harmonic transition-state theory. Each takes its method's energies, and r²SCAN+rVV10's quantum vibrations of the atoms that the zero-point terms cover, with those under 50 cm⁻¹ raised to that. The spread is that of the methods with dispersion. It isn't the whole error, since tunnelling, other paths, anharmonic motion and the other atoms' entropy are left out. None is given where a barrier is too low for the theory, or from a molecule that the method binds by under 3kT. They haven't been checked against measurements, and aren't rates of growth or etching.", "tables": [{"of": "From the gas over the saddle. It's for a free site and an ideal gas at 1 Torr, and holds while adsorbed molecules mostly desorb again. None is given where they would mostly fill the site.", "rates": [{"celsius": 25, "log10_per_second": {"r²SCAN+rVV10": -8.2, "CCSD(T) on a cluster": -13.5, "HSE06-D3(BJ)": -11.0, "rev-vdW-DF2": -8.5, "RPBE": -15.5, "ωB97M-V on a cluster": -11.2}, "spread_in_decades": 5.3}, {"celsius": 250, "log10_per_second": {"r²SCAN+rVV10": -3.8, "CCSD(T) on a cluster": -6.8, "HSE06-D3(BJ)": -5.4, "rev-vdW-DF2": -4.0, "RPBE": -8.0, "ωB97M-V on a cluster": -5.5}, "spread_in_decades": 3.0}, {"celsius": 600, "log10_per_second": {"r²SCAN+rVV10": -1.4, "CCSD(T) on a cluster": -3.2, "HSE06-D3(BJ)": -2.3, "rev-vdW-DF2": -1.5, "RPBE": -3.9, "ωB97M-V on a cluster": -2.4}, "spread_in_decades": 1.8}]}, {"of": "From the path's start over the saddle. The molecule can desorb instead, so this doesn't rank gases by how readily they react.", "rates": [{"celsius": 25, "log10_per_second": {"r²SCAN+rVV10": -2.6, "CCSD(T) on a cluster": -6.0, "HSE06-D3(BJ)": -3.5, "rev-vdW-DF2": -1.4, "RPBE": null, "ωB97M-V on a cluster": -4.4}, "spread_in_decades": 4.6}, {"celsius": 250, "log10_per_second": {"r²SCAN+rVV10": 3.7, "CCSD(T) on a cluster": null, "HSE06-D3(BJ)": null, "rev-vdW-DF2": 4.4, "RPBE": null, "ωB97M-V on a cluster": 2.7}}, {"celsius": 600, "log10_per_second": {"r²SCAN+rVV10": 7.1, "CCSD(T) on a cluster": null, "HSE06-D3(BJ)": null, "rev-vdW-DF2": null, "RPBE": null, "ωB97M-V on a cluster": null}}]}, {"of": "Backwards from the path's end over the saddle. The molecule can desorb instead, so this doesn't rank gases by how readily they react.", "rates": [{"celsius": 25, "log10_per_second": {"r²SCAN+rVV10": -6.5, "CCSD(T) on a cluster": -10.0, "HSE06-D3(BJ)": -7.3, "rev-vdW-DF2": -6.0, "RPBE": null, "ωB97M-V on a cluster": -8.2}, "spread_in_decades": 4.0}, {"celsius": 250, "log10_per_second": {"r²SCAN+rVV10": 1.3, "CCSD(T) on a cluster": -0.7, "HSE06-D3(BJ)": 0.8, "rev-vdW-DF2": 1.6, "RPBE": null, "ωB97M-V on a cluster": 0.3}, "spread_in_decades": 2.3}, {"celsius": 600, "log10_per_second": {"r²SCAN+rVV10": 5.4, "CCSD(T) on a cluster": 4.2, "HSE06-D3(BJ)": 5.1, "rev-vdW-DF2": null, "RPBE": null, "ωB97M-V on a cluster": 4.8}}]}]}, "states": {"about": "All of these are r²SCAN+rVV10's, unless a key names another method. An atom's number is its place in the cell, and a bonded neighbour is any atom within about 1.3 times the sum of the covalent radii, which at a saddle can be a mere contact. Energies count from the surface before the step, with any arriving gas far away. An imaginary wavenumber is from DFT's curvature along a direction that the optimiser's model gave, so its size is roughly a lower limit. Stiff vibrations are the harmonic ones above 1300 cm⁻¹, of the atoms around the reacting bonds alone. A slab's gap and edges are those of the whole thin slab at its k-points, surface states and underside included, so they aren't the material's own. Where a molecule has no bound empty level, its LUMO is a state of its box. The dipole is the whole cell's, and is positive where its positive end is on top. Bader's charges are from VASP's smooth valence density, in basins that critic2 found, and in tests lay up to 0.23 e from those of our DFT code (about 6% of Si's, and 10% of H's). ", "in_order": [{"state": "the surface before the step", "is": "a minimum", "lengths_Å": {"Si64–O83": 1.6}, "bonded_neighbours_Å": {"Si64": "F129 1.56, F127 1.57, F131 1.58, O83 1.60", "O83": "Si64 1.60, Si90 1.61"}, "bader_charges_e": {"Si64": 3.28, "O83": -1.62}, "gap_eV": {"r²SCAN+rVV10": 6.24, "HSE06-D3(BJ)": 7.43}, "band_edges_from_the_vacuum_eV": {"r²SCAN+rVV10": {"highest_filled": -8.59, "lowest_empty": -2.35}, "HSE06-D3(BJ)": {"highest_filled": -9.52, "lowest_empty": -2.09}}, "dipole_e_Å": -0.44, "angles_deg": {"Si64–O83–Si90": 143}}, {"state": "the arriving gas", "is": "a molecule of HF", "lengths_Å": {"F133–H134": 0.92}, "stiff_vibrations_per_cm": [4055], "bonded_neighbours_Å": {"F133": "H134 0.92", "H134": "F133 0.92"}, "bader_charges_e": {"F133": -0.77, "H134": 0.77}, "homo_lumo_gap_eV": {"r²SCAN+rVV10": 9.72, "HSE06-D3(BJ)": 10.73}}, {"state": "the path's start", "is": "a minimum", "energy_eV": -0.31, "lengths_Å": {"Si64–F133": 2.67, "O83–H134": 2.72, "F133–H134": 0.94, "Si64–O83": 1.61}, "stiff_vibrations_per_cm": [3634], "bonded_neighbours_Å": {"Si64": "F129 1.56, F127 1.56, F131 1.59, O83 1.61", "O83": "Si64 1.61, Si90 1.61", "F133": "H134 0.94", "H134": "F133 0.94"}, "bader_charges_e": {"Si64": 3.28, "O83": -1.62, "F133": -0.8, "H134": 0.78, "sum over the atoms from the gas": -0.02}, "gap_eV": {"r²SCAN+rVV10": 6.21, "HSE06-D3(BJ)": 7.4}, "dipole_e_Å": -0.73}, {"state": "the saddle", "is": "a saddle", "energy_eV": 0.64, "lengths_Å": {"Si64–F133": 1.82, "O83–H134": 1.19, "F133–H134": 1.2, "Si64–O83": 1.76}, "angles_deg": {"H134–F133–Si64": 78, "O83–Si64–F133": 74, "F133–H134–O83": 128, "Si64–O83–H134": 81}, "imaginary_wavenumber_per_cm": 819, "stiff_vibrations_per_cm": [1924], "bonded_neighbours_Å": {"Si64": "F129 1.57, F127 1.57, F131 1.63, F133 1.82, O83 1.76", "O83": "H134 1.19, Si90 1.66, Si64 1.76", "F133": "H134 1.20, Si64 1.82", "H134": "O83 1.19, F133 1.20"}, "bader_charges_e": {"Si64": 3.29, "O83": -1.56, "F133": -0.79, "H134": 0.7}, "gap_eV": {"r²SCAN+rVV10": 6.22, "HSE06-D3(BJ)": 7.41}, "dipole_e_Å": -0.78}, {"state": "the path's end", "is": "a minimum", "energy_eV": -0.53, "lengths_Å": {"Si64–F133": 1.56, "O83–H134": 0.97, "F133–H134": 2.78, "Si64–O83": 3.01}, "stiff_vibrations_per_cm": [3749], "bonded_neighbours_Å": {"Si64": "F133 1.56, F127 1.56, F129 1.56, F131 1.57", "O83": "H134 0.97, Si90 1.62", "F133": "Si64 1.56", "H134": "O83 0.97"}, "bader_charges_e": {"Si64": 3.29, "O83": -1.47, "F133": -0.82, "H134": 0.69}, "gap_eV": {"r²SCAN+rVV10": 6.11, "HSE06-D3(BJ)": 7.3}, "dipole_e_Å": -0.23}, {"state": "the surface after the step", "is": "a minimum", "lengths_Å": {"O83–H134": 0.97}, "stiff_vibrations_per_cm": [3765], "bonded_neighbours_Å": {"O83": "H134 0.97, Si90 1.62", "H134": "O83 0.97"}, "bader_charges_e": {"O83": -1.47, "H134": 0.68}, "gap_eV": {"r²SCAN+rVV10": 6.06, "HSE06-D3(BJ)": 7.26}, "band_edges_from_the_vacuum_eV": {"r²SCAN+rVV10": {"highest_filled": -8.22, "lowest_empty": -2.16}, "HSE06-D3(BJ)": {"highest_filled": -9.16, "lowest_empty": -1.9}}, "dipole_e_Å": -0.27}, {"state": "the leaving gas", "is": "a molecule of SiF₄", "lengths_Å": {"Si64–F133": 1.56}, "bonded_neighbours_Å": {"Si64": "F131 1.56, F129 1.56, F127 1.56, F133 1.56", "F133": "Si64 1.56"}, "bader_charges_e": {"Si64": 3.3, "F133": -0.82}, "homo_lumo_gap_eV": {"r²SCAN+rVV10": 10.5, "HSE06-D3(BJ)": 11.51}}]}, "structures": {"about": "Positions in Å of the reacting groups and the atoms that hold them, with the vacuum along +z. The minima and saddles are r²SCAN+rVV10's. The slab is periodic in its plane, so two bonded atoms may be printed a cell apart.", "the path's start": "Si64 -2.43 3.52 16.12; O83 -2.85 3.71 14.58; Si90 -3.86 3.02 13.53; F127 -3.62 3.66 17.12; F129 -1.19 4.38 16.53; F131 -1.95 2.01 16.26; F133 -3.15 6.08 16.01; H134 -2.67 6.34 15.25", "the saddle": "Si64 -2.45 3.58 16.26; O83 -2.90 3.77 14.57; Si90 -3.89 3.01 13.49; F127 -3.62 3.43 17.30; F129 -1.02 3.98 16.80; F131 -2.14 1.99 16.05; F133 -2.84 5.34 16.04; H134 -3.03 4.90 14.94", "the path's end": "Si64 -2.74 2.83 17.24; O83 -2.84 3.81 14.40; Si90 -3.91 3.06 13.44; F127 -4.24 2.82 16.80; F129 -2.66 2.37 18.73; F131 -1.93 1.79 16.39; F133 -2.12 4.25 17.12; H134 -2.95 4.76 14.52"}, "notes_on_the_results": {"doubts": ["Its highest filled level lies at its back."]}, "run_times": ["search for the lowest product with the learned potential PET-MAD and D3(BJ), 4 runs (128 to 134 atoms): 300 to 511 s each on 16 vCPUs (AMD EPYC, Intel Xeon).", "relaxations with the learned potential PET-MAD and D3(BJ), 2 runs (128 to 132 atoms): 49 to 524 s each on 8 vCPUs (AMD EPYC).", "search for the step's paths with the learned potential PET-MAD and D3(BJ) (134 atoms): 1,093 s on 16 vCPUs (Intel Xeon).", "starts for a second search with the learned potential PET-MAD and D3(BJ) (134 atoms): 514 s on 8 vCPUs (AMD EPYC).", "searches for saddles and their ends with a learned potential, and not DFT (134 atoms): 26 s on one shared H100.", "single points on a second search's paths with the learned potential PET-MAD and D3(BJ) (134 atoms): 132 s on 4 vCPUs (Intel Xeon).", "first guesses at the step's saddles with the learned potential PET-MAD and D3(BJ) (134 atoms): 362 s on 16 vCPUs (Intel Xeon).", "relaxations with a learned potential, and not DFT (129 atoms): 23 s on one shared H100.", "checks of the proposed structures with the learned potential PET-MAD and D3(BJ) (134 atoms): 76 s on 8 vCPUs (Intel Xeon).", "single points of a molecule or a capped cluster in HSE06-D3(BJ), ωB97M-V, r²SCAN+rVV10, in a triple-zeta basis, in PySCF, 7 runs (2 to 11 atoms): 10 to 221 s each on 8 vCPUs (AMD EPYC, Intel Xeon).", "CCSD(T) of a molecule or a capped cluster in a triple-zeta basis, with MP2 in a quadruple-zeta one, in PySCF, 4 runs (2 to 9 atoms): 10 to 198 s each on 8 vCPUs (AMD EPYC, Intel Xeon).", "CCSD(T) of a molecule or a capped cluster in a triple-zeta basis, with MP2 in a quadruple-zeta one, in PySCF, 3 runs (11 atoms): 105 to 301 s each on 16 vCPUs (AMD EPYC)."]}